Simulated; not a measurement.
{"formula": "Sr2YRh4Sn3", "space_group": "P-4m2", "property": "surface energy and work function", "of": {"face": "(0 0 1)", "terminations": ["Sr, with Sn at 1.27 Å beneath it as cut", "Rh, with YSn at 1.62 Å beneath it as cut"]}, "method": {"name": "r²SCAN on a slab", "program": "dft", "known_error": "In our r²SCAN tests, work functions were 0.2 eV too low on average and up to 0.7 (37 faces of 16 crystals), and five elements' mean surface energies within 21% of measurement; compounds' are untested."}, "notes": ["The surface stress is rough: in our test on one face of a metal, it went from 0.8 to 1.9 N/m with the mesh and the thickness.", "The cut breaks 19.9 Sr–Rh (3.47 Å), 9.9 Sr–Sn (3.77 Å), 9.9 Sr–Y (3.77 Å) and 5.0 Rh–Sn (2.68 Å) bonds per nm², for the two new faces together.", "The slab's two sides differ, so its energy and stress are their means, and any pair of numbers is in the order of the terminations.", "The slab is bare and stoichiometric. A learned potential (PET-OMat) chose its cut and starting positions, from which r²SCAN relaxed it, with its middle held. A reconstruction may have been missed, and no other thickness was tried.", "The values leave out spin–orbit coupling."], "values": {"mean_surface_energy_J_per_m2": 0.96, "work_function_eV": [1.87, 3.82], "mean_tensile_surface_stress_averaged_over_directions_N_per_m": -0.2, "outer_atoms_move_out_from_slab_middle_A": [{"Sr": -0.28}, {"Rh": -0.18}]}, "structure": {"cell": {"a": 4.485, "c": 11.36}, "sites": [["Sr", "2g", 0, 0.5, 0.267], ["Y", "1a", 0, 0, 0], ["Rh", "1c", 0.5, 0.5, 0.5], ["Rh", "1d", 0, 0, 0.5], ["Rh", "2g", 0, 0.5, 0.8575], ["Sn", "1b", 0.5, 0.5, 0], ["Sn", "2g", 0, 0.5, 0.6214]], "relaxed_in": "r²SCAN", "starting_structure": "a calculated one from the Alexandria database", "slab": {"atoms": 10, "thickness_A": 11.4, "surface_cell": {"a": 4.48, "b": 4.48, "gamma": 90.0}}}, "ground_state": {"method": "r²SCAN", "program": "dft", "energy_above_hull_meV_per_atom": 19, "magnetic_order": "none"}, "notes_on_the_results": {"notes": ["Another cut of this face gives 0.98 J/m², as the mean of its two sides."]}, "run_times": {"this_property": ["The learned potential PET-OMat, first guess at the structure, which DFT may not use (10 atoms): 13 s on 4 vCPUs (AMD EPYC).", "The learned potential PET-OMat, screening and relaxations of candidate slabs, 3 runs (at most 112 atoms): from 34 s (1 face) to 4.6 min (13 faces) on 16 vCPUs, summing to 6.4 min.", "r²SCAN relaxation in a fixed cell, 5 runs (cell with vacuum): from 26 s (10 atoms, 81 k-points, 4 steps) to 3.5 min (30 atoms, 27 k-points, 5 steps) on 16 vCPUs (Intel Xeon), summing to 10 min.", "r²SCAN single point (10 atoms, 169 k-points, cell with vacuum): 91 s on 4 vCPUs (Intel Xeon).", "r²SCAN single point, 9 runs: from 31 s (10 atoms, 1,014 k-points) to 3.9 min (60 atoms, 35 k-points, cell with vacuum) on 16 vCPUs, summing to 14 min.", "Together these used 8.3 vCPU-hours.", "These runs were for 5 cuts of its faces together."]}}